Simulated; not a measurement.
{"formula": "KAg2BiF8", "space_group": "P-1", "property": "relaxed structure and formation energy", "method": {"name": "r²SCAN", "program": "dft", "known_error": "On oxides and halides in our tests, it missed measured formation enthalpies by 0.07 eV per atom and volumes by 1% on average. Its competing phases and elements may have used any of our builds. Put on one zero, their energies agreed within 0.13 meV per atom in nine of ten, but about one magnetic run in fifty ended in another state."}, "notes": ["A learned potential took the relaxation's first steps, and DFT finished it. No distortion of lower symmetry was looked for, except any that an order of spins or orbitals brings, so the crystal may be unstable against one.", "The values with spin–orbit coupling rest on a further run, with no atom moved and the spins started along c. All the others leave it out. In our tests on four compounds of Pb, formation energies lay 0.12 eV per atom below measured enthalpies on average without the coupling, and 0.03 below with it.", "The hull is built from a list of measured and predicted phases of these elements, in the same method. Most of those were relaxed by a learned potential and then loosely by DFT, which in a few left the potential's cell as it was.", "In our tests the cohesive energies of 22 transition metals missed by 0.4 eV per atom on average, and a compound carries its elements' errors in proportion.", "Without spin–orbit coupling, which lowers free atoms of Tl, Pb, Bi and Po, the cohesive energy is too high.", "A label such as F1 counts that element's sites, in the structure's order.", "The formation energy is relative to bcc K, fcc Ag, rhombohedral Bi and F₂ molecules.", "Our list of phases has no other structure of this formula, so none was compared.", "r²SCAN can choose the wrong magnetic order, or give one to a crystal that really has none."], "caution": "Some of these results are doubtful; see the notes after them.", "structure": {"cell": {"a": 4.162, "b": 5.645, "c": 8.066, "alpha": 83.07, "beta": 88.96, "gamma": 82.64}, "sites": [["K", "1a", 0, 0, 0], ["Ag", "2i", 0.4839, 0.4879, 0.2439], ["Bi", "1b", 0, 0, 0.5], ["F", "2i", 0.0598, 0.7424, 0.7482], ["F", "2i", 0.0757, 0.7352, 0.3042], ["F", "2i", 0.4484, 0.2321, 0.4642], ["F", "2i", 0.446, 0.2821, 0.9629]], "relaxed_in": "r²SCAN", "before_relaxation": {"source": "a calculated one from the Alexandria database", "space_group": "P-1", "cell": {"a": 4.242, "b": 5.766, "c": 8.277, "alpha": 82.55, "beta": 88.53, "gamma": 82.22}, "sites": [["K", "1a", 0, 0, 0], ["Ag", "2i", 0.483, 0.4864, 0.2464], ["Bi", "1b", 0, 0, 0.5], ["F", "2i", 0.0646, 0.748, 0.7461], ["F", "2i", 0.0837, 0.7395, 0.3093], ["F", "2i", 0.443, 0.2264, 0.4618], ["F", "2i", 0.4443, 0.2819, 0.9583]]}}, "values": {"formation_energy_eV_per_atom": -2.01, "energy_above_hull_meV_per_atom": 52, "cohesive_energy_eV_per_atom": 3.33, "band_gap_eV": 1.17, "gap_is_direct": false, "least_direct_gap_eV": 1.28, "density_g_per_cm3": 5.48, "volume_Å3_per_atom": 15.55, "magnetic_order": "antiferromagnetic", "kind_of_order_is_decided_in_this_method": true, "net_moment_μB_per_formula_unit": 0.0, "formation_energy_with_spin_orbit_eV_per_atom": -1.96, "band_gap_with_spin_orbit_eV": 1.14, "dimensions_of_bonding": 3, "is_polar": false, "nearest_neighbours_Å": {"Ag–F": 2.03, "Bi–F": 2.29, "K–F": 2.59}, "neighbours": {"K": "8 F (2 at 2.59, 4 at 2.63 and 2 at 2.72 Å) [KF₈ cube]", "Ag": "6 F (4 at 2.03 to 2.17 and 2 at 2.68 to 2.75 Å) [2 more F at 3.03 to 3.06 Å]", "Bi": "8 F at 2.29 to 2.50 Å [BiF₈ cube]", "F1": "2 Ag at 2.16 and 2.75 Å, 1 Bi at 2.33 Å and 1 K at 2.63 Å", "F2": "1 Ag at 2.14 Å, 1 Bi at 2.29 Å (Ag–F–Bi 132°) and 1 K at 2.72 Å", "F3": "1 Ag at 2.17 Å and 2 Bi at 2.41 and 2.50 Å", "F4": "2 Ag at 2.03 and 2.68 Å and 2 K at 2.59 and 2.63 Å"}, "shortest_distances_of_other_pairs_Å": {"K–Ag": 3.68, "Ag–Bi": 3.71, "Ag–Ag": 3.92}, "lowest_mixture_of_other_formulas": [{"formula": "KBi4F13", "space_group": "I-4", "share_of_atoms": 0.375, "formation_energy_eV_per_atom": -2.687, "structure_is_by_analogy": true}, {"formula": "AgF2", "space_group": "Pbca", "share_of_atoms": 0.312, "formation_energy_eV_per_atom": -1.328, "structure_is_from": "the Materials Project"}, {"formula": "KAgF3", "space_group": "Pnma", "share_of_atoms": 0.312, "formation_energy_eV_per_atom": -2.045, "structure_is_from": "the Materials Project"}], "energy_above_that_mixture_meV_per_atom": 52}, "notes_on_the_results": {"notes": ["Through its 6 F, Ag shares edges with 1 Ag and 2 Bi, and corners with 2 Ag (Ag–F–Ag 116°) and 1 Bi. Through its 8 F, Bi shares edges with 4 Ag and 2 Bi, and corners with 2 Ag. That count leaves out K.", "The band gap is indirect, from the zone-boundary point k = (0.5, 0.5, 0.5) to a point near k = (−0.05, 0.02, 0.25). The least direct gap lies at the zone-boundary point k = (0.5, 0.5, 0.5). Here k is in the reciprocal axes of the conventional cell.", "Without a U, the gap in r²SCAN of a compound with moments on an open d shell can be several times too narrow."]}, "run_times": {"relaxation_and_ground_state": ["The learned potential PET-MAD, first guess at the structure, which DFT may not use (12 atoms): 8 s on 4 vCPUs (AMD EPYC).", "r²SCAN single point, 2 runs (12 atoms): 11 s (72 k-points, light settings) and 29 s (60 k-points, spin-polarised) on 4 vCPUs (Intel Xeon).", "r²SCAN single point, 23 runs (spin-polarised): from 6 s (12 atoms, 72 k-points, light settings) to 34 s (12 atoms, 216 k-points) on 16 vCPUs (Intel Xeon), summing to 4.9 min.", "r²SCAN relaxation (12 atoms, 100 k-points, spin-polarised, 6 steps): 21 s on 16 vCPUs (Intel Xeon).", "r²SCAN single point with band energies, 2 runs (12 atoms, 216 k-points, spin-polarised): 39 s (bands at 52 k-points) and 1.8 min (bands at 193 k-points) on 16 vCPUs (Intel Xeon).", "r²SCAN single point with band energies (12 atoms, 36 k-points, bands at 13 k-points, spin-polarised): 25 s on 4 vCPUs (Intel Xeon).", "r²SCAN+SOC single point with band energies (12 atoms, 36 k-points, bands at 13 k-points): 20 s on 16 vCPUs (Intel Xeon).", "Together these used 2.2 vCPU-hours."]}}